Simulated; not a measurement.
{"defect": "a vacancy of Si", "place": "4.9 Å into the Si from interface 1, Si(111) under SiO₂", "stack": "SiO₂ on Si(111)", "series": ["the Si vacancy in a stack of SiO₂ on Si(111), by its depth at interface 1, Si(111) under SiO₂"], "model": "The clean cell has 273 atoms and is 11.5 × 13.3 Å in the plane. It repeats 18 Å of Si and 12 Å of amorphous SiO₂, with no vacuum. In the plane the Si has r²SCAN's lattice constant (a = 5.444 Å). The film is one small, fully bonded network of about 2.3 g/cm³, which stands in for the glass. The channel's atoms with one, two and three bonds to O number 10, 1 and 0 at interface 1, and 10, 0 and 0 at interface 2. The cell is one of 48 networks that were annealed by switching bonds under a model of springs, with six H atoms on chosen sorts of site. The learned potential PET-MAD relaxed the lowest, and r²SCAN chose among eight for a low energy, a clean gap, a small field in the channel and a usual density. The cell was aged until 47 anneals and pushes with PET-MAD proposed nothing that r²SCAN put 0.01 eV lower. r²SCAN then relaxed its atoms and its period. A real interface has many local structures, and this is only one.", "method": "Plane-wave PAW DFT in our DFT code, with waves that fade out about a cutoff of 510 eV and end at 561, the one k-point (¼, ¼, ¼) and 0.01 eV of Gaussian smearing. The meta-GGA r²SCAN and the screened hybrid HSE06 each relaxed all the atoms, at a fixed lattice. The learned potential PET-MAD, which knows no charge, relaxed 64 starts near this site and proposed 28 forms. Rough neutral single points, and then the relaxed states' orbitals, suggested which charges could be stable with the Fermi level between about -0.2 and 1.4 eV on HSE06's scale below. No charge past ±4 was tried, nor past ±2 in a cell that differs from the clean one only by an O atom or an added H. r²SCAN relaxed the likeliest forms, and some that were built by rule, with the charge +2, +1, 0, −1, −2, −3 or −4. In each charge that it held, it also relaxed any new form among the lowest two that another learned potential found from those forms and 32 or more distortions. That search had two rounds, whose starts and forms are counted together, repeats included. The second had more and other distortions, and handed up to twice as many forms to r²SCAN. HSE06 relaxed the lowest of them and further starts, with the charge +2, +1, 0, −1, −2 or −3. Each charge's lowest state was then solved again, in every functional, with a free spin and a search for lower electronic states. A charge counts only if it stays at the defect. Its periodic images are removed by this study's own solution of Komsa and Pasquarello's model, with a Gaussian charge and a fitted dipole between layers of calculated permittivity, lined up at the far atoms. As a check, HSE06 relaxed each state again in a cell of twice the area, without that search. A layer's band edges are calculated apart, in the same functional on a k-mesh, and lined up by the potential at its inner atoms. They are the bulk material's, and lack a thin layer's confinement, though a monolayer's are those of the lone sheet. A crystal's have r²SCAN's shift from spin–orbit coupling, which nothing else has, and a glass's lie in the tails of its bands. No energy has vibrations or temperature.", "known_errors": "Against 10 measured levels of dangling bonds at Si and SiC under SiO₂, HSE06 was 0.58 eV off on average (28% of the gap). That failed our check, as it did no better between like cases than predicting no change. On Si its +1/0 levels were on average 0.31 eV too low (28%), and its 0/−1 levels 0.13 eV too high (12%). On SiC those of a C adatom over a second-layer C, which may not be the measured centre, were 2.01 eV too high (62%). Against 46 measured levels of main-group defects in bulk crystals, placed in the middle of such stacks' channels, HSE06 gave a value for 43, and was 0.13 eV off on average (7% of the gap). That missed our marks, but beat predicting no change between like cases. Against 24 measured levels of transition metals placed likewise, HSE06 was 0.18 eV off on average (13% of the gap). That passed our check. Against 9 measured levels in insulators, which are less surely assigned, HSE06 gave a value for 7, and was 0.54 eV off on average (8% of the insulator's calculated gap), mostly too low. That missed our marks, but beat predicting no change between like cases. Against 36 measured valence offsets at insulators, HSE06 was 0.73 eV off on average (36% of their size), mostly too low. That missed our marks, but beat predicting no change between like cases. HSE06's isotropic hyperfine couplings were a median of 22% from 9 measured ones. That missed our marks, but beat predicting no change between like cases. This stack's HSE06 barrier for holes from Si into amorphous SiO₂, as a mean over its interfaces, is 0.90 eV (20%) under the median of 4 laboratories' measurements. This stack's HSE06 barrier for electrons from the valence edge of Si into amorphous SiO₂, as a mean over its interfaces, is 0.34 eV (8%) under the median of 2 laboratories' measurements. A 4×4 k-mesh moved r²SCAN's formation energies of seven defects by up to 0.03 eV (about 1%) in a stack on Si that is 12 Å wide, and a Si vacancy's by 0.18 eV (about 5%) in one of 11 Å. The search for forms had one round unless the method says two, and it can miss a lower one, above all in a glass. After one round, a harder search put some charge over 0.1 eV lower in r²SCAN in 18 of 70 random defects, by 0.55 eV on average (19% of those formation energies) and up to 1.3. After two, a third round did so in 8 of 50 others, by 0.47 eV on average (23% of those formation energies) and up to 1.0. A state with fewer than two unpaired electrons had our DFT code's light search for lower electronic states, and its standard one lowered none of 180 such states. In 139 defects, VASP's r²SCAN levels on the same structures differed by 0.02 eV on average (0.8% of the first layer's HSE06 gap).", "notes": ["In r²SCAN charge +1 lies 0.14 eV lower, by its relaxation alone, once the defect has moved to a site nearby, which isn't counted here.", "In r²SCAN charge 0 lies 0.12 eV lower, by its relaxation alone, once the defect has moved to a site nearby, which isn't counted here.", "In r²SCAN charge −1 lies 0.12 eV lower, by its relaxation alone, once the defect has moved to a site nearby, which isn't counted here.", "In HSE06's charge −2 a neighbouring Si has moved into the vacant site and left its own, which makes another defect. So a level between such a charge and another joins two different defects.", "At a level outside the gap of Si, one of the two charges would in time give its carrier to those bands. It stays at the defect here, since this thin cell's gap is wider or its own atoms hold it."], "conventions": "Edges, levels and orbitals count from each functional's own valence edge of Si, where that layer comes nearest to the defect. A formation energy has the Fermi level there, and exchanges atoms with Si. A solid element has its r²SCAN structure, a dense k-mesh, and no spin unless it's Cr, Mn, Fe, Co or Ni. Atoms keep their numbers in the clean stack. The near atoms' places count from the defect's centre, with z across the layers. Each is at its periodic image nearest that, so a bond may cross the cell's edge. An IAO charge is an atom's charge in our DFT code's intrinsic atomic orbitals. A distortion includes any shift of whole layers against each other, which so small a cell can exaggerate.", "the_site_in_the_clean_stack_in_HSE06": {"atoms": [{"atom": "Si105", "bonds_angstrom": ["Si 2.338", "Si 2.346", "Si 2.357", "Si 2.360"], "bond_angles_degrees": [107.0, 108.1, 109.4, 109.9, 109.9, 112.5], "iao_charge": 0.0}], "distances_between_its_neighbours_angstrom": [3.77, 3.8, 3.83, 3.85, 3.86, 3.91]}, "band_edges_eV": {"HSE06": {"Si": {"valence": 0.0, "conduction": 1.13}, "amorphous SiO₂": {"valence": -3.5, "conduction": 3.97}}, "HISS": {"Si": {"valence": 0.0, "conduction": 1.41}, "amorphous SiO₂": {"valence": -4.0, "conduction": 4.55}}, "TASK": {"Si": {"valence": 0.0, "conduction": 1.0}, "amorphous SiO₂": {"valence": -3.26, "conduction": 5.23}}, "r²SCAN": {"Si": {"valence": 0.0, "conduction": 0.76}, "amorphous SiO₂": {"valence": -2.93, "conduction": 3.43}}, "G₀W₀ from HSE06, in the bulk crystal, on HSE06's scale, with no like correction to the defect's levels": {"known_error": "G₀W₀'s edges aren't shown to be better than the hybrids'. It has no vertex terms or vibrations, its gap of Si is 1.41 eV, or 26% over the 1.12 measured at room temperature, and a start from r²SCAN made seven crystals' gaps 6 to 15% narrower.", "Si": {"valence": -0.55, "conduction": 0.86}}}, "lowest held charges as the Fermi level rises through the gap of Si": {"HSE06": ["0", "−1"], "HISS": ["+1", "0", "−1"], "TASK": ["0", "−1", "−2"], "r²SCAN": ["0", "−1"]}, "charge_transition_levels": [{"charges": "+2/+1", "eV": {"HSE06": -0.26, "HISS": -0.15, "TASK": -0.45}, "against Si": {"under the valence edge": ["HSE06", "HISS", "TASK"]}, "in_HSE06": {"both_charges_can_be_the_lowest": true, "from the edges of Si, eV": {"over_valence": -0.26, "under_conduction": 1.38}, "from the edges of amorphous SiO₂, eV": {"over_valence": 3.24, "under_conduction": 4.23}, "at the fixed atoms of charge +2": {"vertical_level_eV": -0.08, "relaxation_energy_eV": 0.18}, "eV in a cell of twice the area": -0.2}}, {"charges": "+1/0", "eV": {"HSE06": -0.03, "HISS": 0.26, "TASK": -0.24, "r²SCAN": -0.14}, "against Si": {"under the valence edge": ["HSE06", "TASK", "r²SCAN"], "in the gap": ["HISS"]}, "in_HSE06": {"both_charges_can_be_the_lowest": true, "mass_weighted_distortion_angstrom_root_u": 5.2, "from the edges of Si, eV": {"over_valence": -0.03, "under_conduction": 1.15}, "from the edges of amorphous SiO₂, eV": {"over_valence": 3.47, "under_conduction": 4.0}, "at the fixed atoms of charge +1": {"vertical_level_eV": 0.2, "relaxation_energy_eV": 0.23}, "eV in a cell of twice the area": 0.09}}, {"charges": "0/−1", "eV": {"HSE06": 0.81, "HISS": 0.97, "TASK": 0.7, "r²SCAN": 0.6}, "against Si": {"in the gap": ["HSE06", "HISS", "TASK", "r²SCAN"]}, "in_HSE06": {"both_charges_can_be_the_lowest": true, "mass_weighted_distortion_angstrom_root_u": 2.6, "from the edges of Si, eV": {"over_valence": 0.81, "under_conduction": 0.32}, "from the edges of amorphous SiO₂, eV": {"over_valence": 4.31, "under_conduction": 3.16}, "at the fixed atoms of charge 0": {"vertical_level_eV": 1.01, "relaxation_energy_eV": 0.2}, "at the fixed atoms of charge −1": {"vertical_level_eV": 0.64, "relaxation_energy_eV": 0.17}, "eV in a cell of twice the area": 0.77}}, {"charges": "−1/−2", "eV": {"HSE06": 1.16, "HISS": 1.51, "TASK": 1.0, "r²SCAN": 0.93}, "against Si": {"over the conduction edge": ["HSE06", "HISS", "r²SCAN"], "in the gap": ["TASK"]}, "in_HSE06": {"both_charges_can_be_the_lowest": true, "note": "The two charges differ in their bonds, so the distortion and any relaxation energy include that rebonding, which may have a barrier.", "from the edges of Si, eV": {"over_valence": 1.16, "under_conduction": -0.03}, "from the edges of amorphous SiO₂, eV": {"over_valence": 4.66, "under_conduction": 2.81}, "at the fixed atoms of charge −1": {"vertical_level_eV": 1.45, "relaxation_energy_eV": 0.29}, "at the fixed atoms of charge −2": {"vertical_level_eV": 0.95, "relaxation_energy_eV": 0.21}, "eV in a cell of twice the area": 1.0}}], "U = E(q+1) + E(q−1) − 2E(q), in eV, by q": {"+1": {"HSE06": 0.23, "HISS": 0.41, "TASK": 0.21}, "0": {"HSE06": 0.84, "HISS": 0.71, "TASK": 0.94, "r²SCAN": 0.74}, "−1": {"HSE06": 0.35, "HISS": 0.53, "TASK": 0.3, "r²SCAN": 0.33}}, "charge_states": [{"charge": "+2", "formation_energy_eV": {"HSE06": 4.1, "HISS": 4.24}, "in_HSE06": {"net_spin_moment_mu_B": 0, "atoms": [{"atom": "Si119", "bonds_angstrom": {"Si131": 2.375, "Si98": 2.381, "Si100": 2.4}, "bond_angles_degrees": [99.8, 100.9, 107.2], "iao_charge": -0.06, "iao_charge_in_the_clean_stack": 0.0}, {"atom": "Si93", "bonds_angstrom": {"Si79": 2.362, "Si78": 2.363, "Si75": 2.421}, "bond_angles_degrees": [104.9, 105.5, 110.0], "iao_charge": 0.01, "iao_charge_in_the_clean_stack": 0.0}, {"atom": "Si114", "bonds_angstrom": {"Si126": 2.304, "Si97": 2.317, "Si99": 2.318}, "bond_angles_degrees": [113.3, 117.5, 118.1], "iao_charge": 0.15, "iao_charge_in_the_clean_stack": 0.0}, {"atom": "Si117", "bonds_angstrom": {"Si108": 2.329, "Si129": 2.341, "Si104": 2.354}, "bond_angles_degrees": [112.5, 116.1, 119.2], "iao_charge": 0.14, "iao_charge_in_the_clean_stack": 0.0}], "distances_across_the_defect_angstrom": {"Si119–Si93": 3.16, "Si119–Si117": 3.84, "Si119–Si114": 3.96, "Si93–Si114": 4.04, "Si93–Si117": 4.07, "Si114–Si117": 4.41}, "largest_move_of_a_host_atom_angstrom": {"within 5 Å": 0.36, "beyond": 0.2}, "localised_orbitals": [{"eV": -0.1, "spin": "both", "filling": 0.0, "share_on_the_near_atoms": 0.67, "largest_shares": {"Si114": 0.18, "Si117": 0.17, "Si93": 0.06, "Si119": 0.06}}, {"eV": 0.14, "spin": "both", "filling": 0.0, "share_on_the_near_atoms": 0.61, "largest_shares": {"Si117": 0.21, "Si114": 0.13, "Si93": 0.06}}, {"eV": 0.48, "spin": "both", "filling": 0.0, "share_on_the_near_atoms": 0.67, "largest_shares": {"Si93": 0.18, "Si119": 0.18, "Si114": 0.07, "Si75": 0.05}}], "included_correction_for_periodic_images_eV": 0.2, "near_atoms_angstrom": {"Si119": [-1.71, -0.97, 0.47], "Si93": [-0.18, -0.1, -2.15], "Si117": [-0.1, 2.47, 1.0], "Si114": [2.21, -1.29, 0.88], "Si131": [-1.78, -1.08, 2.85], "Si75": [1.79, 1.05, -2.97], "Si98": [-1.87, -3.29, -0.04], "Si104": [1.89, 3.31, 0.06], "Si79": [-2.02, 1.09, -3.06], "Si78": [-0.07, -2.26, -3.1], "Si100": [-3.85, 0.01, 0.0], "Si97": [1.87, -3.39, -0.04], "Si126": [1.99, -1.07, 3.16], "Si99": [3.91, 0.03, 0.0], "Si108": [-2.0, 3.37, 0.0], "Si129": [-0.08, 2.12, 3.32], "Si92": [1.84, 3.3, -2.3]}}, "change of HSE06's formation energy in a cell of twice the area, eV": -0.09}, {"charge": "+1", "formation_energy_eV": {"HSE06": 3.84, "HISS": 4.1, "r²SCAN": 3.78}, "in_HSE06": {"net_spin_moment_mu_B": 1, "atoms": [{"atom": "Si119", "bonds_angstrom": {"Si98": 2.38, "Si100": 2.405, "Si131": 2.426}, "bond_angles_degrees": [97.4, 97.6, 106.6], "iao_charge": -0.01, "iao_charge_in_the_clean_stack": 0.0}, {"atom": "Si93", "bonds_angstrom": {"Si79": 2.376, "Si78": 2.376, "Si75": 2.485}, "bond_angles_degrees": [100.2, 100.6, 107.6], "iao_charge": 0.0, "iao_charge_in_the_clean_stack": 0.0}, {"atom": "Si114", "bonds_angstrom": {"Si126": 2.303, "Si99": 2.311, "Si97": 2.332}, "bond_angles_degrees": [112.9, 116.2, 117.0], "iao_charge": 0.11, "iao_charge_in_the_clean_stack": 0.0}, {"atom": "Si117", "bonds_angstrom": {"Si104": 2.349, "Si129": 2.353, "Si108": 2.355}, "bond_angles_degrees": [108.8, 113.4, 114.6], "iao_charge": -0.02, "iao_charge_in_the_clean_stack": 0.0}], "distances_across_the_defect_angstrom": {"Si119–Si93": 2.81, "Si119–Si117": 3.69, "Si93–Si117": 3.85, "Si119–Si114": 3.9, "Si93–Si114": 3.93, "Si114–Si117": 4.17}, "largest_move_of_a_host_atom_angstrom": {"within 5 Å": 0.48, "beyond": 0.27}, "hirshfeld_spins": {"Si117": 0.4, "Si114": 0.14}, "hyperfine_couplings_MHz": [{"atom": "Si117", "isotope": "Si-29", "isotropic": -188.2, "principal_values": [-288.4, -138.5, -137.7]}, {"atom": "Si114", "isotope": "Si-29", "isotropic": -46.0, "principal_values": [-81.0, -28.6, -28.4]}, {"atom": "Si119", "isotope": "Si-29", "isotropic": -52.5, "principal_values": [-57.8, -51.2, -48.4]}, {"atom": "Si93", "isotope": "Si-29", "isotropic": -44.9, "principal_values": [-53.6, -41.5, -39.6]}], "localised_orbitals": [{"eV": -0.43, "spin": "up", "filling": 1.0, "share_on_the_near_atoms": 0.59, "largest_shares": {"Si117": 0.21, "Si114": 0.08, "Si119": 0.05, "Si93": 0.04}}, {"eV": 0.22, "spin": "up", "filling": 0.0, "share_on_the_near_atoms": 0.61, "largest_shares": {"Si114": 0.27, "Si117": 0.09}}, {"eV": 0.31, "spin": "down", "filling": 0.0, "share_on_the_near_atoms": 0.69, "largest_shares": {"Si114": 0.3, "Si117": 0.08, "Si93": 0.05, "Si119": 0.04}}, {"eV": 0.78, "spin": "down", "filling": 0.0, "share_on_the_near_atoms": 0.63, "largest_shares": {"Si117": 0.3, "Si114": 0.07}}], "included_correction_for_periodic_images_eV": 0.05, "near_atoms_angstrom": {"Si119": [-1.66, -0.96, 0.34], "Si93": [-0.29, -0.16, -1.99], "Si117": [-0.04, 2.3, 0.96], "Si114": [2.19, -1.22, 0.88], "Si131": [-1.74, -1.04, 2.76], "Si75": [1.71, 1.0, -2.89], "Si98": [-1.89, -3.29, -0.06], "Si79": [-2.03, 1.06, -3.05], "Si97": [1.85, -3.34, -0.04], "Si104": [1.89, 3.33, 0.09], "Si78": [-0.1, -2.25, -3.1], "Si100": [-3.84, 0.01, -0.02], "Si108": [-1.93, 3.34, 0.03], "Si126": [2.02, -1.06, 3.17], "Si99": [3.92, 0.04, 0.01], "Si129": [-0.05, 2.16, 3.31], "Si92": [1.83, 3.28, -2.26]}}, "change of HSE06's formation energy in a cell of twice the area, eV": -0.03}, {"charge": "0", "formation_energy_eV": {"HSE06": 3.81, "HISS": 4.36, "r²SCAN": 3.64}, "in_HSE06": {"net_spin_moment_mu_B": 0, "atoms": [{"atom": "Si119", "bonds_angstrom": {"Si98": 2.37, "Si100": 2.388, "Si131": 2.447}, "bond_angles_degrees": [96.9, 97.5, 107.6], "iao_charge": 0.01, "iao_charge_in_the_clean_stack": 0.0}, {"atom": "Si93", "bonds_angstrom": {"Si79": 2.363, "Si78": 2.369, "Si75": 2.511}, "bond_angles_degrees": [99.1, 99.8, 108.0], "iao_charge": 0.0, "iao_charge_in_the_clean_stack": 0.0}, {"atom": "Si114", "bonds_angstrom": {"Si126": 2.337, "Si99": 2.345, "Si97": 2.481}, "bond_angles_degrees": [102.2, 102.2, 105.7], "iao_charge": -0.04, "iao_charge_in_the_clean_stack": 0.0}, {"atom": "Si117", "bonds_angstrom": {"Si104": 2.367, "Si129": 2.376, "Si108": 2.486}, "bond_angles_degrees": [99.4, 103.8, 110.0], "iao_charge": -0.03, "iao_charge_in_the_clean_stack": 0.0}], "distances_across_the_defect_angstrom": {"Si119–Si93": 2.74, "Si114–Si117": 3.1, "Si119–Si117": 3.54, "Si119–Si114": 3.57, "Si93–Si114": 3.59, "Si93–Si117": 3.65}, "largest_move_of_a_host_atom_angstrom": {"within 5 Å": 0.54, "beyond": 0.31}, "localised_orbitals": [{"eV": 0.95, "spin": "both", "filling": 0.0, "share_on_the_near_atoms": 0.64, "largest_shares": {"Si117": 0.18, "Si114": 0.16, "Si108": 0.05, "Si97": 0.05}}, {"eV": 1.28, "spin": "both", "filling": 0.0, "share_on_the_near_atoms": 0.55, "largest_shares": {"Si93": 0.14, "Si119": 0.12, "Si75": 0.07, "Si63": 0.04}}], "included_correction_for_periodic_images_eV": 0.0, "near_atoms_angstrom": {"Si119": [-1.72, -0.98, 0.27], "Si93": [-0.37, -0.2, -1.98], "Si114": [1.79, -0.74, 0.83], "Si117": [0.2, 1.92, 0.93], "Si131": [-1.73, -1.03, 2.72], "Si75": [1.66, 0.98, -2.86], "Si97": [1.78, -3.09, 0.02], "Si108": [-1.76, 3.16, 0.06], "Si98": [-1.93, -3.31, -0.06], "Si104": [1.94, 3.31, 0.12], "Si79": [-2.06, 1.04, -3.07], "Si78": [-0.13, -2.26, -3.12], "Si99": [3.87, 0.04, 0.07], "Si126": [2.04, -1.03, 3.14], "Si100": [-3.88, -0.01, -0.02], "Si129": [0.01, 2.14, 3.29], "Si92": [1.83, 3.26, -2.24]}}, "change of HSE06's formation energy in a cell of twice the area, eV": 0.09, "higher_forms_without_the_electronic_search": {"HSE06": [{"eV_higher": 0.18, "net_spin_moment_mu_B": 2}], "r²SCAN": [{"eV_higher": 0.16, "net_spin_moment_mu_B": 2}, {"eV_higher": 0.31, "net_spin_moment_mu_B": 0}]}}, {"charge": "−1", "formation_energy_eV": {"HSE06": 4.62, "HISS": 5.33, "r²SCAN": 4.24}, "in_HSE06": {"net_spin_moment_mu_B": 1, "atoms": [{"atom": "Si119", "bonds_angstrom": {"Si98": 2.384, "Si100": 2.389, "Si131": 2.447}, "bond_angles_degrees": [95.8, 96.5, 105.8], "iao_charge": 0.04, "iao_charge_in_the_clean_stack": 0.0}, {"atom": "Si93", "bonds_angstrom": {"Si79": 2.374, "Si78": 2.378, "Si75": 2.504}, "bond_angles_degrees": [98.4, 99.1, 107.0], "iao_charge": 0.03, "iao_charge_in_the_clean_stack": 0.0}, {"atom": "Si114", "bonds_angstrom": {"Si126": 2.341, "Si99": 2.342, "Si97": 2.399}, "bond_angles_degrees": [102.8, 104.1, 104.6], "iao_charge": -0.18, "iao_charge_in_the_clean_stack": 0.0}, {"atom": "Si117", "bonds_angstrom": {"Si104": 2.367, "Si129": 2.378, "Si108": 2.398}, "bond_angles_degrees": [101.8, 106.4, 106.6], "iao_charge": -0.16, "iao_charge_in_the_clean_stack": 0.0}], "distances_across_the_defect_angstrom": {"Si119–Si93": 2.66, "Si114–Si117": 3.42, "Si119–Si117": 3.44, "Si119–Si114": 3.49, "Si93–Si114": 3.52, "Si93–Si117": 3.58}, "largest_move_of_a_host_atom_angstrom": {"within 5 Å": 0.56, "beyond": 0.31}, "hirshfeld_spins": {"Si117": 0.24, "Si114": 0.2, "Si108": 0.06, "Si97": 0.05}, "hyperfine_couplings_MHz": [{"atom": "Si117", "isotope": "Si-29", "isotropic": -333.7, "principal_values": [-390.9, -306.8, -303.5]}, {"atom": "Si114", "isotope": "Si-29", "isotropic": -312.8, "principal_values": [-356.5, -292.7, -289.3]}, {"atom": "Si97", "isotope": "Si-29", "isotropic": -41.1, "principal_values": [-51.7, -36.8, -34.9]}, {"atom": "Si108", "isotope": "Si-29", "isotropic": -39.2, "principal_values": [-50.9, -34.3, -32.3]}], "localised_orbitals": [{"eV": 0.06, "spin": "up", "filling": 1.0, "share_on_the_near_atoms": 0.61, "largest_shares": {"Si117": 0.13, "Si114": 0.1, "Si93": 0.06, "Si119": 0.06}}, {"eV": 0.32, "spin": "down", "filling": 1.0, "share_on_the_near_atoms": 0.69, "largest_shares": {"Si114": 0.16, "Si117": 0.15, "Si93": 0.06, "Si119": 0.06}}, {"eV": 0.71, "spin": "up", "filling": 1.0, "share_on_the_near_atoms": 0.62, "largest_shares": {"Si114": 0.17, "Si117": 0.17, "Si108": 0.05, "Si97": 0.05}}, {"eV": 1.4, "spin": "down", "filling": 0.0, "share_on_the_near_atoms": 0.63, "largest_shares": {"Si117": 0.18, "Si114": 0.14, "Si108": 0.05, "Si97": 0.04}}, {"eV": 1.63, "spin": "up", "filling": 0.0, "share_on_the_near_atoms": 0.49, "largest_shares": {"Si93": 0.13, "Si119": 0.12, "Si75": 0.07, "Si63": 0.04}}, {"eV": 1.66, "spin": "down", "filling": 0.0, "share_on_the_near_atoms": 0.51, "largest_shares": {"Si93": 0.12, "Si119": 0.11, "Si75": 0.06, "Si63": 0.04}}], "included_correction_for_periodic_images_eV": 0.06, "near_atoms_angstrom": {"Si119": [-1.65, -0.93, 0.27], "Si93": [-0.35, -0.19, -1.93], "Si114": [1.8, -0.91, 0.77], "Si117": [0.02, 2.01, 0.88], "Si131": [-1.71, -1.02, 2.72], "Si75": [1.67, 0.98, -2.84], "Si97": [1.87, -3.19, 0.03], "Si108": [-1.84, 3.28, 0.07], "Si98": [-1.89, -3.28, -0.06], "Si104": [1.86, 3.3, 0.14], "Si79": [-2.04, 1.05, -3.04], "Si78": [-0.11, -2.25, -3.09], "Si100": [-3.84, -0.01, -0.02], "Si99": [3.85, 0.0, 0.09], "Si126": [2.04, -1.06, 3.09], "Si129": [-0.02, 2.18, 3.25], "Si92": [1.82, 3.26, -2.22]}}, "change of HSE06's formation energy in a cell of twice the area, eV": 0.05}, {"charge": "−2", "formation_energy_eV": {"HSE06": 5.78, "HISS": 6.84, "r²SCAN": 5.18}, "in_HSE06": {"net_spin_moment_mu_B": 0, "atoms": [{"atom": "Si119", "bonds_angstrom": {"Si114": 2.431, "Si131": 2.551, "Si117": 2.554, "Si93": 2.562}, "bond_angles_degrees": [90.4, 93.6, 93.6, 94.7, 103.3, 162.2], "iao_charge": 0.1, "iao_charge_in_the_clean_stack": 0.0}, {"atom": "Si93", "bonds_angstrom": {"Si78": 2.361, "Si79": 2.365, "Si75": 2.432, "Si119": 2.562}, "bond_angles_degrees": [101.9, 103.3, 107.8, 108.1, 111.8, 122.8], "iao_charge": -0.05, "iao_charge_in_the_clean_stack": 0.0}, {"atom": "Si114", "bonds_angstrom": {"Si126": 2.341, "Si97": 2.357, "Si99": 2.379, "Si119": 2.431}, "bond_angles_degrees": [102.5, 104.1, 105.1, 106.1, 110.3, 128.2], "iao_charge": -0.05, "iao_charge_in_the_clean_stack": 0.0}, {"atom": "Si117", "bonds_angstrom": {"Si108": 2.379, "Si129": 2.386, "Si104": 2.443, "Si119": 2.554}, "bond_angles_degrees": [101.7, 103.4, 106.1, 109.2, 112.0, 123.6], "iao_charge": -0.06, "iao_charge_in_the_clean_stack": 0.0}, {"atom": "Si98", "bonds_angstrom": {"Si86": 2.347, "Si115": 2.378, "Si110": 2.429}, "bond_angles_degrees": [97.4, 100.0, 108.8], "iao_charge": -0.11, "iao_charge_in_the_clean_stack": 0.0}, {"atom": "Si100", "bonds_angstrom": {"Si116": 2.355, "Si88": 2.362, "Si111": 2.382}, "bond_angles_degrees": [99.8, 102.8, 104.5], "iao_charge": -0.28, "iao_charge_in_the_clean_stack": 0.01}], "distances_across_the_defect_angstrom": {"Si119–Si114": 2.43, "Si119–Si117": 2.55, "Si119–Si93": 2.56, "Si93–Si117": 3.63, "Si93–Si114": 3.64, "Si114–Si117": 3.67}, "new_bonds_angstrom": {"Si93–Si119": 2.56, "Si114–Si119": 2.43, "Si117–Si119": 2.55}, "broken_bonds_angstrom": {"Si98–Si119": 2.77, "Si100–Si119": 3.25}, "largest_move_of_a_host_atom_angstrom": {"within 5 Å": 1.53, "beyond": 0.36}, "localised_orbitals": [{"eV": 0.69, "spin": "both", "filling": 1.0, "share_on_the_near_atoms": 0.59, "largest_shares": {"Si131": 0.12, "Si98": 0.11, "Si100": 0.09, "Si93": 0.08}}, {"eV": 1.02, "spin": "both", "filling": 1.0, "share_on_the_near_atoms": 0.53, "largest_shares": {"Si100": 0.2, "Si98": 0.08, "Si119": 0.05, "Si114": 0.04}}, {"eV": 1.95, "spin": "both", "filling": 0.0, "share_on_the_near_atoms": 0.48, "largest_shares": {"Si119": 0.12, "Si93": 0.07, "Si98": 0.06, "Si131": 0.05}}], "included_correction_for_periodic_images_eV": 0.23, "near_atoms_angstrom": {"Si119": [-0.56, -0.53, 0.45], "Si93": [-0.22, -0.14, -2.06], "Si117": [-0.2, 1.96, 0.91], "Si114": [1.76, -1.14, 0.83], "Si131": [-1.66, -0.95, 2.71], "Si98": [-1.73, -3.0, -0.01], "Si75": [1.73, 1.01, -2.96], "Si104": [1.74, 3.21, 0.12], "Si99": [3.72, -0.02, 0.06], "Si100": [-3.77, -0.14, 0.14], "Si79": [-2.03, 1.04, -3.02], "Si78": [-0.08, -2.24, -3.12], "Si108": [-2.0, 3.29, 0.08], "Si97": [1.91, -3.35, 0.02], "Si126": [2.03, -1.1, 3.15], "Si129": [-0.08, 2.18, 3.28], "Si92": [1.81, 3.26, -2.25], "Si115": [-0.02, -4.41, 0.83], "Si86": [-1.96, -3.37, -2.32], "Si88": [-3.98, -0.03, -2.21], "Si116": [-3.97, 2.15, 0.66], "Si110": [-3.7, -4.24, 0.7], "Si111": [5.7, -1.03, 0.88]}}, "change of HSE06's formation energy in a cell of twice the area, eV": -0.11, "higher_forms_without_the_electronic_search": {"HSE06": [{"eV_higher": 0.06, "net_spin_moment_mu_B": 0, "new_bonds_angstrom": {"Si93–Si119": 2.63}}], "r²SCAN": [{"eV_higher": 0.05, "net_spin_moment_mu_B": 0}, {"eV_higher": 0.09, "net_spin_moment_mu_B": 0, "new_bonds_angstrom": {"Si93–Si119": 2.57}, "broken_bonds_angstrom": {"Si78–Si93": 2.66}}, {"eV_higher": 0.21, "net_spin_moment_mu_B": 0}]}}], "charges_tried_and_not_held": {"HSE06": {"−3": "an electron lay in the stack's own empty states, wholly or in part"}, "r²SCAN": {"+2": "a hole lay in the stack's own filled states, wholly or in part", "−3": "an electron lay in the stack's own empty states, wholly or in part", "−4": "an electron lay in the stack's own empty states, wholly or in part"}}, "agreement_of_the_functionals": {"formation_energies_of_one_sign": "5 of 5"}, "run_times": ["r²SCAN relaxation in our DFT code, 68 runs (272 to 273 atoms): 68 to 1,227 s each on 16 vCPUs (AMD EPYC, AMD EPYC 9755, Intel Xeon, Intel Xeon 6975P-C).", "search of the defect's forms with the learned potential PET-MAD, 2 runs (272 atoms): 552 to 629 s each on 16 vCPUs (AMD EPYC).", "r²SCAN single point with a search for lower states in our DFT code, 11 runs (272 to 273 atoms): 159 to 1,686 s each on 16 vCPUs (AMD EPYC, AMD EPYC 9755, Intel Xeon, Intel Xeon 6975P-C).", "r²SCAN rough single points on the proposed forms in our DFT code, 5 runs (272 atoms): 88 to 149 s each on 16 vCPUs (AMD EPYC, AMD EPYC 9755, Intel Xeon).", "relaxations with a learned potential, and not DFT, 10 runs (272 atoms): 5 to 11 s each on one shared H100.", "HSE06 relaxation in our DFT code, 11 runs (272 to 273 atoms): 339 to 2,334 s each on 16 vCPUs (AMD EPYC, Intel Xeon).", "HSE06 single point with a search for lower states in our DFT code (273 atoms): 35 s on one H200.", "HSE06 single point with a search for lower states in our DFT code, 11 runs (272 atoms): 553 to 4,023 s each on 32 vCPUs (AMD EPYC, Intel Xeon).", "r²SCAN single point with a search for lower states in our DFT code, 4 runs (272 atoms): 35 to 38 s each on one H100.", "HISS single point with a search for lower states in our DFT code, 5 runs (272 atoms): 733 to 815 s each on 32 vCPUs (AMD EPYC, Intel Xeon).", "HISS single point with a search for lower states in our DFT code (273 atoms): 85 s on one H200.", "TASK single point with a search for lower states in our DFT code, 6 runs (272 to 273 atoms): 125 to 732 s each on 16 vCPUs (AMD EPYC, Intel Xeon, Intel Xeon 6975P-C).", "HSE06 relaxation in our DFT code (546 atoms): 43 s on one H200.", "HSE06 relaxation in our DFT code, 5 runs (545 atoms): 40 to 81 s each on one H100."]}